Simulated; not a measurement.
{"film": "amorphous In–Zn oxide (In:Zn = 2:1)", "defect": "one H in an oxygen vacancy", "method": "Plane-wave PAW DFT in VASP 6.6.1, with the potentials In_d, Ga_d_GW, Zn, O and H, at 450 eV, in a periodic amorphous cell of about 72 metal atoms, made self-consistent at the one k-point (¼, ¼, ¼). Each run begins with a rough one in PBEsol, which in a charged cell gives a BRMIX warning, as it starts from neutral atoms. Every run is a single point at a structure that r²SCAN relaxed in our DFT code, in a cell that a learned potential had quenched. A defect's structure is a minimum from a search about one site. It needn't be the lowest there, nor its charge the stable one. The cell has one defect for about 100 O, and a uniform background cancels any charge. Its O are matched to the perfect film's by the least movement, which also names any vacant site, and a distance from the defect is from the nearest of that site and its H. r²SCAN and LAK are meta-GGAs, and HSE06 is a screened hybrid. A quadrupole coupling, as NMR sees it, is C_Q = eQV_zz/h, where V_zz is the largest principal value in size of the electric field gradient at the nucleus, with the atoms at rest and no spin. η is that tensor's asymmetry, from 0 to 1, and near 1 the sign of C_Q means little. Q is 2.85783 for ²H, −25.58 for ¹⁷O, 772 for ¹¹⁵In, 107 for ⁷¹Ga and 122 for ⁶⁷Zn, in mb (Pyykkö, Mol. Phys. 116, 1328, 2018), the last good to 8%. The cores are frozen, so their polarisation is left out. The atoms described are any H, any hydroxyl's O, the nearest metal to any H on metal and, where electrons are trapped, the nearby metal or pair of metals whose spheres gain most s electrons in r²SCAN. Beside an H, those must also match the metals that hold the electrons in our DFT code. If that leaves no O or no metal, the most changed one is added, which is that within 4 Å whose 1s level the defect moves most, up or down. In, Ga and Zn count as bonded to O within 2.65, 2.35 and 2.5 Å, and to H within 2.45, 2.2 and 2.25, and H to O within 1.3.", "film's_making": "The film is modelled by 8 cubic, periodic and stoichiometric cells of 168 atoms, with no surface and no hydrogen of their own. A learned potential cooled each from a melt, at 30 K/ps from 1,900 to 700 K, at no pressure. Most compositions were cooled more slowly, but those like this one then tend to crystallise. r²SCAN relaxed the cells to zero pressure, though a cube keeps a shear stress of about 1 GPa, and aged them: it put a vacancy (neutral, and +2) or a proton at each O, or a hydride beside each metal atom, relaxed, undid that and relaxed again, and kept any form that was over 0.04 eV lower with no O–O or metal–metal bond. A wider search can still find lower ones. A sputtered or ALD film isn't made so, and its structure may differ.", "known_errors": "Against PySCF's r²SCAN with all electrons in 11 small molecules, the gradients at In, Ga and Zn were on average 10 to 12% too small with the usual potentials, and 2 to 4% with semicore ones, which free the next s and p shells. With either they were about 4% too small at O, and 3% too large at H. In four cells of amorphous InGaZnO₄, semicore potentials raised In's by 10%, Ga's by 9% and Zn's by 4%. No value here is corrected for that. In five defects' cells with the usual potentials, a cutoff of 600 eV or four k-points moved an element's in r²SCAN by under 1% on average. No larger cell was tried, and no second code has repeated a film.", "lab_check": "Against seven measured couplings of Zn, Ga and O in crystalline oxides and hydroxides, r²SCAN's median miss was 20%, which misses our bar of 15%, LAK's 20% and HSE06's 18%. r²SCAN's were 20 to 26% too small at three Ga, 43% at the one Zn, and up to 17% too large at three O. With semicore potentials, which we tried afterwards, its median miss was 18%. We found none at In or H, or in a film.", "series": "Quadrupole couplings: single H atoms in oxygen vacancies in amorphous In–Zn oxide (In:Zn = 2:1)", "cell": {"name": "cell 7, site 121", "atoms_with_no_defect": "In48 Zn24 O96", "side_Å": 13.01, "film's_density_g/cm³": 6.48}, "charge": "−1", "hydrogen_is": "H on metal", "metals_about_the_vacant_site_in_the_perfect_film": "In2Zn", "atoms_within_4_Å_of_the_defect_or_described_below,_by_their_numbers_in_this_cell,_xyz_in_Å": "the vacant site: -1.23 1.30 -0.51; H 167: 0.00 0.00 0.00; In 34: -0.26 2.32 -0.50; Zn 56: -0.39 -1.64 -0.24; Zn 54: 1.18 0.12 1.28; In 33: -3.03 2.16 -0.43; O 152: 0.53 2.10 1.69; O 123: 0.38 2.37 -2.51; O 113: 2.81 0.17 0.09; O 155: 0.30 -1.42 2.47; O 109: -2.38 -1.27 -1.17; O 149: 0.18 -1.95 -2.24; O 127: 1.38 -2.73 0.04; O 94: -2.66 3.07 1.68; In 24: 2.80 -1.67 -1.04; O 85: -2.49 0.82 -3.69; O 114: 0.76 4.14 -0.30; O 142: -1.49 -3.09 0.69; O 138: -4.47 1.43 -1.84; O 151: -4.45 1.21 0.91; In 25: -1.04 2.34 -4.06; O 117: 2.63 0.03 2.70; In 19: -3.86 -0.58 -2.52; In 4: -1.08 2.80 3.03; O 166: -3.90 4.17 -0.43; Zn 68: -0.73 -0.40 3.83; O 74: 2.74 -0.54 -2.79; Zn 55: -3.60 0.40 2.53", "about_this_form": ["Its H is bonded as at charge +1, and metals nearby trap the two further electrons. Except in Ga-rich films with no In, such forms nearly always lie over their site's form at +1 in HSE06, even with the Fermi level at the conduction edge.", "The film doesn't go back once this defect is undone, so its changes include a lasting rearrangement."], "nuclei": [{"nucleus": "²H of atom 167", "is": "an H on metal", "neighbours_(and_how_many_O_each_metal_has)": "Zn at 1.70 Å (4 O), Zn at 1.74 Å (4 O), In at 2.39 Å (3 O); nearest O at 2.74 and 2.82 Å", "C_Q_MHz": {"r²SCAN": -0.041, "LAK": -0.042, "HSE06": -0.042}, "η": {"r²SCAN": 0.95, "LAK": 0.95, "HSE06": 0.94}}, {"nucleus": "¹⁷O of atom 142", "is": "the most changed O within 4 Å", "neighbours_(and_how_many_O_each_metal_has)": "Zn at 2.05 Å (4 O), In at 2.09 Å (5 O), In at 2.22 Å (6 O), In at 2.22 Å (6 O)", "from_the_defect_Å": 3.5, "in_the_perfect_film": "In at 2.02 Å (5 O), In at 2.10 Å (6 O), In at 2.13 Å (6 O)", "moved_from_there_Å": 0.32, "in_the_perfect_film_in_r²SCAN": {"C_Q_MHz": 4.17, "η": 0.78}, "C_Q_MHz": {"r²SCAN": -2.33, "LAK": -2.22, "HSE06": -2.44}, "η": {"r²SCAN": 0.69, "LAK": 0.71, "HSE06": 0.63}}, {"nucleus": "⁶⁷Zn of atom 56", "is": "the nearest metal to an H on metal", "neighbours": "O at 2.05, 2.10, 2.10 and 2.23 Å; H at 1.70 Å; nearest metal Zn at 2.80 Å", "from_the_defect_Å": 1.7, "in_the_perfect_film": "O at 1.90, 1.94, 1.97 and 2.09 Å; nearest metal Zn at 2.86 Å", "moved_from_there_Å": 2.18, "in_the_perfect_film_in_r²SCAN": {"C_Q_MHz": -24.9, "η": 0.27}, "C_Q_MHz": {"r²SCAN": 9.3, "LAK": -9.6, "HSE06": -9.7}, "η": {"r²SCAN": 0.99, "LAK": 0.99, "HSE06": 0.94}}, {"nucleus": "¹¹⁵In of atom 34", "is": "a metal with a share of the trapped electrons", "neighbours": "O at 2.10, 2.10 and 2.34 Å; H at 2.39 Å; nearest metal In at 2.78 Å", "from_the_defect_Å": 1.41, "in_the_perfect_film": "O at 2.08, 2.08, 2.17, 2.18 and 2.29 Å; nearest metal In at 3.17 Å", "moved_from_there_Å": 0.89, "s_electrons_gained_in_r²SCAN": 0.14, "in_the_perfect_film_in_r²SCAN": {"C_Q_MHz": -137, "η": 0.59}, "C_Q_MHz": {"r²SCAN": 320, "LAK": 319, "HSE06": 339}, "η": {"r²SCAN": 0.75, "LAK": 0.81, "HSE06": 0.75}}, {"nucleus": "¹¹⁵In of atom 33", "is": "a metal with a share of the trapped electrons", "neighbours": "O at 2.15, 2.17, 2.19 and 2.33 Å; nearest metal In at 2.78 Å", "from_the_defect_Å": 1.99, "in_the_perfect_film": "O at 2.05, 2.11, 2.14, 2.15 and 2.23 Å; nearest metal Zn at 3.13 Å", "moved_from_there_Å": 0.17, "s_electrons_gained_in_r²SCAN": 0.12, "in_the_perfect_film_in_r²SCAN": {"C_Q_MHz": -152, "η": 0.44}, "C_Q_MHz": {"r²SCAN": -306, "LAK": -317, "HSE06": -324}, "η": {"r²SCAN": 0.49, "LAK": 0.47, "HSE06": 0.48}}], "other_atoms_within_4_Å": {"columns": "the atom (and its neighbours), its distance from the defect in Å, C_Q in MHz in the perfect film in r²SCAN, the same here in r²SCAN, LAK and HSE06, and η here in r²SCAN", "rows": ["Zn 54 (4 O and 1 H, was 4 O) 1.74 32.9 14.1 14.6 14.6 0.90", "O 152 (In3Zn, was In4) 2.74 -1.98 -1.60 -1.49 -1.74 0.98", "O 123 (In3) 2.78 4.30 5.44 4.97 5.78 0.36", "O 113 (In2Zn2, was InZn2) 2.82 6.28 -2.35 -2.26 -2.40 0.43", "O 155 (In2Zn2) 2.86 2.38 2.41 2.36 2.48 0.41", "O 109 (In2Zn2) 2.89 -1.57 2.37 2.21 2.48 0.71", "O 149 (InZn3) 2.98 3.74 -3.25 -3.00 -3.48 0.47", "O 127 (In2Zn2) 3.06 3.16 -3.03 -2.88 -3.27 0.77", "O 94 (In3Zn) 3.16 2.29 2.28 2.19 2.40 0.27", "In 24 (5 O) 3.43 196 -208 -208 -221 0.94", "O 85 (In4, was In3Zn) 3.45 2.34 -2.24 -2.07 -2.39 0.91", "O 114 (In3, was In4) 3.48 -2.42 5.20 4.78 5.52 0.50", "O 138 (In4) 3.50 -1.20 0.92 0.73 1.03 0.17", "O 151 (In2Zn2) 3.52 3.47 -1.94 1.79 2.10 0.98", "In 25 (6 O) 3.71 170 204 202 216 0.17", "O 117 (In3Zn) 3.77 3.54 3.30 3.17 3.43 0.95", "In 19 (6 O) 3.80 299 210 206 222 0.77", "In 4 (6 O) 3.85 121 -101 -101 -105 0.86", "O 166 (In4) 3.92 -1.55 1.38 1.38 1.38 0.84", "Zn 68 (4 O) 3.92 -21.6 -19.1 -19.4 -20.2 0.78", "O 74 (In3) 3.95 3.43 3.19 2.93 3.41 0.76", "Zn 55 (4 O) 3.96 34.1 32.6 33.3 33.0 0.36"]}, "run_times": ["r²SCAN ground state, with core levels and field gradients, in VASP, 2 runs (168 atoms): 638 to 639 s each on 16 vCPUs (AMD EPYC, Intel Xeon).", "LAK ground state, with core levels and field gradients, in VASP (168 atoms): 998 s on 16 vCPUs (AMD EPYC).", "HSE06 ground state, with core levels and field gradients, in VASP (168 atoms): 2,684 s on 16 vCPUs (AMD EPYC)."]}